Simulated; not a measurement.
{"formula": "Na2ZnSi2O6", "space_group": "Fdd2", "property": "Seebeck coefficient against doping and temperature", "of": {"carriers": "electrons"}, "method": {"name": "Boltzmann equation at a constant relaxation time, on HSE06's bands with spin–orbit coupling, as our own script fitted them to its levels and r²SCAN's", "program": "The DFT code and BoltzTraP2 26.3.1", "known_error": "In our only tests with gaps over 1 eV in r²SCAN, on three oxides and TiCoSb, whose gaps reach 2.2 eV, it fell short of all 14 measured coefficients, typically by a third. Our checks add no k-points between the lines that a note describes, so a value can occasionally be off by several times what they show, above all where many bands cross near an edge, as in a supercell."}, "notes": ["Each mass is that of one parabolic band with as many electrons and the same conductivity or Seebeck coefficient.", "The values without an axis are for grains of all orientations side by side.", "While one sign of carrier conducts, the coefficient depends on how the relaxation time changes with energy, and not on its length. The second set of values has scattering in proportion to the density of states, which in doped crystals missed measurements by more, nearly always falling short, and sometimes had the wrong sign.", "The highest power factor is sought among the dopings of 10¹⁷ to 10²¹ per cm³ that give the coefficient the carriers' own sign, and leave the Fermi level within 0.5 eV of the gap.", "Doping only moves the Fermi level in the static crystal's bands, which is crude at 10²¹ per cm³. Phonon drag and polarons are left out, and whether the crystal can be so doped or so heated isn't calculated.", "The remaining notes are on the crystal's structure and ground state.", "The gap in r²SCAN is typically 20 to 30% too narrow, by our tests."], "structure": {"cell": {"a": 7.11, "b": 21.394, "c": 7.393}, "sites": [["Na", "16b", 0.0178, 0.1726, 0], ["Zn", "8a", 0, 0, 0.0242], ["Si", "16b", 0.0357, 0.1668, 0.548], ["O", "16b", 0.0275, 0.2677, 0.1326], ["O", "16b", 0.0473, 0.4216, 0.6524], ["O", "16b", 0.0963, 0.1184, 0.7143]], "relaxed_in": "r²SCAN", "starting_structure": "a measured one from the Crystallography Open Database"}, "values": {"net_doping_per_cm3": [1e+18, 1e+19, 1e+20, 1e+21], "seebeck_coefficient_microvolt_per_K": {"300 K": [-398, -207, -65, null], "600 K": [-487, -292, -119, null], "900 K": [-541, -344, -161, null]}, "seebeck_coefficient_with_scattering_by_density_of_states_microvolt_per_K": {"300 K": [-354, -168, -43, null], "600 K": [-442, -248, -85, null], "900 K": [-493, -297, -120, null]}, "seebeck_coefficient_by_axis_microvolt_per_K": {"a": {"300 K": [-398, -207, -65, null], "600 K": [-488, -292, -119, null], "900 K": [-541, -344, -161, null]}, "b": {"300 K": [null, null, -65, null], "600 K": [null, -292, -119, null], "900 K": [-541, -344, -161, null]}, "c": {"300 K": [-398, -207, -65, null], "600 K": [-487, -292, -119, null], "900 K": [-541, -344, -161, null]}}, "conductivity_over_relaxation_time_1e18_per_ohm_m_s": {"300 K": [0.059, 0.58, 5.7, null], "600 K": [0.058, 0.57, 5.6, null], "900 K": [0.056, 0.56, 5.5, null]}, "conductivity_over_relaxation_time_by_axis_1e18_per_ohm_m_s": {"a": {"300 K": [0.058, 0.58, 5.6, null], "600 K": [0.057, 0.57, 5.5, null], "900 K": [0.056, 0.56, 5.4, null]}, "b": {"300 K": [null, null, 5.6, null], "600 K": [null, 0.57, 5.6, null], "900 K": [0.056, 0.56, 5.5, null]}, "c": {"300 K": [0.06, 0.59, 5.8, null], "600 K": [0.058, 0.58, 5.7, null], "900 K": [0.057, 0.57, 5.6, null]}}, "fermi_level_above_the_conduction_band_bottom_eV": {"300 K": [-0.05, 0.01, 0.16, null], "600 K": [-0.16, -0.04, 0.14, null], "900 K": [-0.29, -0.11, 0.12, null]}, "conductivity_mass_in_electron_masses": {"300 K": [0.48, 0.48, 0.5, null], "600 K": [0.49, 0.49, 0.5, null], "900 K": [0.5, 0.5, 0.51, null]}, "seebeck_mass_in_electron_masses": {"300 K": [0.48, 0.48, 0.48, null], "600 K": [0.48, 0.48, 0.48, null], "900 K": [0.48, 0.48, 0.49, null]}, "highest_power_factor_over_relaxation_time_1e10_W_per_m_K2_s": {"300 K": 2.9, "600 K": 8.0, "900 K": 15}, "doping_at_that_power_factor_per_cm3": {"300 K": 3e+19, "600 K": 8e+19, "900 K": 2e+20}, "seebeck_coefficient_at_that_power_factor_microvolt_per_K": {"300 K": -130, "600 K": -131, "900 K": -132}, "gap_of_these_bands_eV": 5.88}, "ground_state": {"method": "r²SCAN", "program": "dft", "energy_above_hull_meV_per_atom": 0, "magnetic_order": "none"}, "notes_on_the_results": {"notes": ["The bands are r²SCAN's, corrected by a fit to HSE06's own levels at 39 k-points. Near the edges the fit misses a point that is left out of it by about 5 meV, on average.", "The bands have a gap of 5.88 eV, against a gap of 4.60 eV in r²SCAN with spin–orbit coupling.", "Within 0.3 eV of their bottom, the conduction bands have minima at Γ (one valley).", "The sums count the calculated bands' states within 1.2 eV of the band edges, with BoltzTraP2's limit on the Fermi function's argument (fd._FD_XMAX) set to 60. For the second set, our script finds the mean squared velocity at each energy in bins of 0.005 meV, on up to eight randomly shifted k-meshes.", "BoltzTraP2 interpolated the bands from 247 k-points that symmetry leaves distinct, and misses further points near the edges by about 1 meV. The crystal's lattice planes lie up to 10.7 Å apart, so each k-point near a band edge was put on a line of 12 across the zone, at right angles to those planes. As a check, the sums were repeated with lines of half as many, and with a Fourier series that is smoother from one line to the next, each time with other random shifts. That changes the given tables of Seebeck coefficients and conductivities by 5% or less, with a coefficient's size taken as at least 86 μV/K and at most 500. Any that it changes by over 5%, or doesn't give, is null, as is an axis's coefficient wherever its conductivity is. So is any mass or power factor that rests on one, or itself changes by over 10%, or whose best doping isn't settled.", "A Seebeck coefficient is also null where the Fermi level would lie over 0.5 eV beyond the gap, which wasn't calculated."]}, "run_times": {"this_property": ["r²SCAN+SOC single point with band energies, 5 runs (22 atoms, 48 k-points): from 19 s (bands at 9 k-points) to 56 s (bands at 72 k-points) on 16 vCPUs (AMD EPYC), summing to 2.6 min.", "Gaussian-process model of a hybrid's correction to the bands, 3 runs: 1 to 2 s each on 4 vCPUs (AMD EPYC), summing to 4 s.", "HSE06+SOC single point with band energies, 4 runs (22 atoms, 25 k-points, light settings): from 98 s (bands at 6 k-points) to 1.9 min (bands at 9 k-points) on 32 vCPUs (AMD EPYC), summing to 7.1 min.", "r²SCAN+SOC single point with band energies, 2 runs (22 atoms, 48 k-points): 2.1 min (bands at 75 k-points) and 3.2 min (bands at 76 k-points) on 16 vCPUs (Intel Xeon).", "BoltzTraP2, band interpolation and Boltzmann transport, 3 runs (22 atoms, 30 bands): from 33 s (247 irreducible k-points) to 41 s (169 irreducible k-points) on 4 vCPUs (AMD EPYC), summing to 1.9 min.", "BoltzTraP2, band interpolation and search for valleys (22 atoms, 30 bands, 102 irreducible k-points): 4 s on 4 vCPUs (AMD EPYC).", "Together these used 6.0 vCPU-hours."]}}